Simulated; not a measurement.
{"material": "amorphous Bi₄₀Ta₁₂Te₄₈ oxide", "nominal_atomic_percent": {"Bi": 13.99, "O": 65.03, "Ta": 4.2, "Te": 16.78}, "how_its_cells_were_made": "The learned potential PET-MAD-S 1.6 cooled 6 melts of about 99 atoms (starting temperature 3500 to 4400 K) at 76 to 98 K/ps, with its pressure corrected to DFT's, to 45% of their starting temperature, and then to 300 K in a few ps. VASP, in r²SCAN+rVV10 without spin, then relaxed each glass's atoms and volume at 0 K. Springs kept the hot anions from pairing. So fast a quench leaves more disorder than a real glass has, and the composition may really crystallise or unmix.", "cell": "Number 4 of 6. One cell's values scatter about the glass's.", "atoms_in_the_cell": {"Bi": 14, "O": 63, "Ta": 4, "Te": 16}, "structure": {"method": "A learned potential's quench, last relaxed in r²SCAN+rVV10 by our DFT code.", "cubic_cell_side_angstrom": 11.517, "positions_angstrom": {"Bi": [[4.67, 2.96, 8.61], [7.62, 10.8, 1.13], [4.75, 1.58, 5.03], [0.76, 0.94, 4.52], [2.99, 6.1, 9.92], [9.75, 3.3, 6.67], [9.56, 8.62, 5.16], [8.46, 0.93, 4.13], [11.0, 9.57, 2.15], [0.75, 2.12, 9.47], [0.21, 7.08, 7.66], [3.39, 7.19, 1.85], [8.22, 6.72, 1.66], [3.74, 3.62, 0.75]], "O": [[8.1, 10.43, 5.5], [11.4, 10.76, 5.93], [6.0, 7.06, 5.71], [6.41, 0.97, 9.91], [1.01, 10.22, 3.47], [11.04, 3.38, 10.67], [8.27, 11.47, 8.05], [8.2, 2.77, 8.83], [11.09, 9.14, 10.3], [4.23, 0.84, 7.68], [0.72, 3.0, 3.27], [6.23, 9.9, 11.1], [3.99, 7.98, 10.85], [3.59, 9.54, 3.44], [10.36, 1.14, 9.25], [0.14, 3.15, 7.61], [9.74, 6.94, 11.34], [2.53, 3.48, 8.44], [10.59, 4.76, 5.38], [11.31, 4.8, 1.29], [10.13, 1.72, 5.22], [5.32, 7.14, 3.2], [5.26, 0.58, 0.9], [0.12, 7.24, 5.48], [7.15, 8.9, 7.58], [4.0, 5.0, 2.73], [9.59, 11.07, 2.8], [8.66, 4.59, 0.42], [4.0, 3.74, 6.37], [3.87, 1.85, 10.37], [7.5, 6.73, 9.17], [10.17, 6.79, 3.32], [6.88, 4.96, 2.4], [3.18, 10.6, 0.76], [2.74, 5.51, 0.51], [7.39, 4.93, 7.42], [8.78, 8.97, 0.86], [5.63, 0.15, 3.62], [3.1, 0.87, 3.16], [4.39, 4.47, 10.25], [1.47, 8.39, 0.88], [10.14, 8.8, 7.34], [0.4, 10.94, 0.75], [5.0, 6.64, 7.98], [9.57, 5.08, 9.25], [2.31, 6.4, 7.41], [8.51, 1.8, 11.51], [2.86, 11.0, 5.67], [1.16, 9.02, 7.81], [8.8, 10.84, 10.71], [5.64, 2.97, 3.63], [5.83, 9.58, 2.18], [1.77, 2.77, 0.62], [7.82, 8.23, 3.52], [0.6, 5.94, 10.04], [6.8, 1.21, 6.02], [1.56, 0.09, 8.16], [8.76, 2.7, 2.56], [2.01, 2.01, 5.91], [6.45, 7.13, 0.31], [8.69, 7.0, 6.17], [3.78, 8.49, 6.03], [2.03, 7.39, 3.57]], "Ta": [[4.22, 11.15, 2.43], [10.69, 5.23, 10.92], [7.15, 7.06, 7.22], [8.56, 1.08, 9.67]], "Te": [[6.9, 10.91, 6.9], [0.03, 5.83, 4.14], [6.04, 8.73, 3.91], [0.1, 2.91, 1.51], [5.57, 4.88, 3.78], [4.84, 0.19, 10.58], [9.28, 8.8, 10.47], [3.15, 10.82, 7.53], [2.12, 9.06, 4.64], [4.02, 6.65, 6.35], [7.7, 4.73, 9.28], [1.66, 9.89, 11.32], [7.67, 3.15, 1.14], [5.84, 8.15, 10.39], [11.25, 10.37, 7.75], [2.06, 3.76, 6.57]]}}, "density": {"method": "The volume that VASP's r²SCAN+rVV10 gave after the learned potential's quench.", "known_error": "It was 4% from the measured density (root mean square) in 45 oxide glasses and dense films.", "g_per_cm3": 7.28}, "thermal_conductivity": {"method": "Calculated by the harmonic theory of Allen and Feldman, in r²SCAN+rVV10 without spin, by our plane-wave PAW DFT code. That relaxed the cell's atoms again at its volume, to 0.003 eV/Å, and found its force constants by perturbation theory, at 500 eV and Γ. They were interpolated to 4×4×4 wavevectors, with the long-ranged forces of the Born charges. A mode's diffusivity sums its couplings to the others by the heat flux, and we gave that sum's delta function a Gaussian's standard deviation of 0.87 meV, which is four spacings of the lower half of the modes. The modes have Bose–Einstein statistics, and the structure is frozen at every temperature. Anharmonicity, the long free paths of sound waves, any electrons' heat and a film's interfaces are left out.", "known_error": "It usually reads low, and it failed its check on films. For about 55 bulk oxide glasses at room temperature, it gave a median 0.8 of the measured value, and 0.65 to 1.1 for eight in ten. About a quarter of those were measured as diffusivities, which we multiplied by our own heat capacities. For 19 oxide and nitride films the median was 0.8 too, but that range was 0.5 to 1.6, and it predicted the changes between one laboratory's films no better than assuming none. In–Zn and In–Ga–Zn oxides read 0.45 to 0.75, and no oxide of Hf or Zr could be checked. Other temperatures are nearly unchecked, and the cold values can be much lower still, as Si₃N₄'s was at 100 K.", "at_300_k_w_per_m_k": 0.537, "along_x_y_and_z_at_300_k_w_per_m_k": [0.504, 0.585, 0.521], "by_temperature_w_per_m_k": {"100 K": 0.3, "150 K": 0.393, "200 K": 0.458, "250 K": 0.504, "300 K": 0.537, "400 K": 0.578, "500 K": 0.6, "600 K": 0.614}}, "dielectric_response": {"method": "Perturbation theory in r²SCAN+rVV10 by our DFT code, on a shifted 2×2×2 mesh, with the ions' part from the harmonic modes at Γ. One soft mode can dominate that part in a cell.", "known_error": "These weren't themselves checked against measurements. In 356 oxide cells both constants were a median 2% above those of a method in VASP, whose static constant erred by about 25% against measured oxides. That one was 1.6 to 1.8 times too high for five of nine films with much La or Zr, and only 0.4 to 0.6 of the four highest measured constants, those of Nb₂O₅, SrTa₂O₆, LaLuO₃ and a bismuth borate.", "electronic_dielectric_constant": 4.99, "static_dielectric_constant": 32.0, "mean_born_charges_e": {"Bi": 4.44, "O": -2.46, "Ta": 6.56, "Te": 4.18}}, "run_times": ["r²SCAN+rVV10 relaxation, perturbation theory with a field and Allen–Feldman sums in our DFT code (97 atoms): 767 s on 16 vCPUs (AMD EPYC)."]}